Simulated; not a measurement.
{"formula": "Y2ScPd", "space_group": "P4/mmm", "property": "a calculation that gave no result", "of": {"calculation": "magnetocrystalline anisotropy", "settings": {"functional": "r2SCAN", "self-consistent": false}}, "method": {"name": "magnetocrystalline anisotropy, for the crystal as relaxed in r²SCAN", "program": "dft"}, "notes": ["The remaining notes are on the crystal's structure and ground state.", "r²SCAN can give a metal moments that are too large, or that the real one lacks, and can choose the wrong order."], "structure": {"cell": {"a": 3.537, "c": 8.186}, "sites": [["Y", "2g", 0, 0, 0.2934], ["Sc", "1c", 0.5, 0.5, 0], ["Pd", "1d", 0.5, 0.5, 0.5]], "relaxed_in": "r²SCAN", "starting_structure": "a calculated one from the Alexandria database"}, "ground_state": {"method": "r²SCAN", "program": "dft", "energy_above_hull_meV_per_atom": 98, "magnetic_order": "ferromagnetic"}, "notes_on_the_results": {"notes": ["The anisotropy is not settled, since the spins' response to spin–orbit coupling could not be solved."]}, "run_times": {"this_calculation": ["r²SCAN single point with force-theorem magnetic anisotropy, stopped by an error (4 atoms, 432 k-points, spin-polarised): 26 s on 16 vCPUs (Intel Xeon)."]}}